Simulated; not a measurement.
{"formula": "ScTiSi", "space_group": "P-62m", "property": "Bader charges", "method": {"name": "r²SCAN, with Bader's analysis of the density", "program": "our DFT code", "known_error": "In our tests on over 100 crystals, our DFT code's and VASP's mean charges of an element differed by 0.01 e in the median, and by about 0.3 e at most, in perchlorates, where our DFT code's match a calculation with all the electrons."}, "notes": ["Sites are numbered by element in the order of the structure's list, and are given only where an element's atoms differ by 0.05 e or more.", "A Bader charge is not an oxidation state: in a salt it's usually smaller, and in an alloy it also counts how the atoms share the space.", "Our own script averages the atoms' charges, and gives any maximum of the density on a bond between two like atoms of a non-metal or metalloid to those atoms.", "Electrons between the atoms, as in an electride, count as an atom's unless the density has a maximum there.", "The remaining notes are on the crystal's structure and ground state.", "r²SCAN can give a metal moments that are too large, or that the real one lacks, and can choose the wrong order."], "caution": "The crystal's structure or ground state is in some doubt; see the notes after the results.", "structure": {"cell": {"a": 6.976, "c": 3.836}, "sites": [["Sc", "3f", 0.4077, 0, 0], ["Ti", "3g", 0.753, 0, 0.5], ["Si", "1a", 0, 0, 0], ["Si", "2d", "1/3", "2/3", 0.5]], "relaxed_in": "r²SCAN", "starting_structure": "a calculated one from the Alexandria database"}, "values": {"mean_charges_e": {"Sc": 1.45, "Ti": 0.9, "Si": -2.35}, "charges_of_unlike_sites_e": {"Si1": -2.57, "Si2": -2.24}, "mean_basin_volumes_Å3": {"Sc": 11.9, "Ti": 13.8, "Si": 28.2}}, "ground_state": {"method": "r²SCAN", "program": "our DFT code", "energy_above_hull_meV_per_atom": 65, "magnetic_order": "ferromagnetic"}, "notes_on_the_results": {"notes": ["The remaining notes are on the crystal's structure and ground state.", "The crystal lies 65 meV per atom above another structure of this formula, one built by analogy with a form of LuTiSi, in space group P4/nmm."]}, "run_times": {"this_property": ["Our DFT code, r²SCAN single point with Bader charges (9 atoms, 672 k-points, spin-polarised): 88 s on 4 vCPUs (Intel Xeon)."]}}